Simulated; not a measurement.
{"formula": "Sc2Ir4GaAl", "space_group": "P4/mmm", "property": "Bader charges", "method": {"name": "r²SCAN, with Bader's analysis of the density", "program": "our DFT code", "known_error": "In our tests on over 100 crystals, our DFT code's and VASP's mean charges of an element differed by 0.01 e in the median, and by about 0.3 e at most, in perchlorates, where our DFT code's match a calculation with all the electrons."}, "notes": ["A Bader charge is not an oxidation state: in a salt it's usually smaller, and in an alloy it also counts how the atoms share the space.", "Our own script averages the atoms' charges, and gives any maximum of the density on a bond between two like atoms of a non-metal or metalloid to those atoms.", "Electrons between the atoms, as in an electride, count as an atom's unless the density has a maximum there.", "The values leave out spin–orbit coupling."], "values": {"mean_charges_e": {"Sc": 1.6, "Ir": -1.49, "Ga": 0.66, "Al": 2.1}, "mean_basin_volumes_Å3": {"Sc": 8.7, "Ir": 21.4, "Ga": 11.2, "Al": 5.2}}, "structure": {"cell": {"a": 4.389, "c": 6.208}, "sites": [["Sc", "1a", 0, 0, 0], ["Sc", "1d", 0.5, 0.5, 0.5], ["Ir", "4i", 0, 0.5, 0.2478], ["Ga", "1b", 0, 0, 0.5], ["Al", "1c", 0.5, 0.5, 0]], "relaxed_in": "r²SCAN", "starting_structure": "a calculated one from the Open Quantum Materials Database"}, "ground_state": {"method": "r²SCAN", "program": "our DFT code", "energy_above_hull_meV_per_atom": 0, "magnetic_order": "none"}, "run_times": {"this_property": ["Our DFT code, r²SCAN single point with Bader charges (8 atoms, 720 k-points): 21 s on 4 vCPUs (AMD EPYC)."]}}